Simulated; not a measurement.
{"formula": "FeNi8", "space_group": "I4/mmm", "property": "relaxed structure and formation energy", "method": {"name": "r²SCAN", "program": "dft", "known_error": "On magnetic metals in our tests, it missed measured formation enthalpies by 0.08 eV per atom and volumes by 2% on average. Its competing phases and elements may have used one too. Put on one zero, their energies agreed within 0.13 meV per atom in nine of ten, but about one magnetic run in fifty ended in another state."}, "notes": ["A learned potential took the relaxation's first steps, and DFT finished it. No distortion of lower symmetry was looked for, except any that an order of spins or orbitals brings, so the crystal may be unstable against one.", "The hull is built from a list of measured and predicted phases of these elements, in the same method. Most of those were relaxed by a learned potential and then loosely by DFT, which in a few left the potential's cell as it was.", "In our tests the cohesive energies of 22 transition metals missed by 0.4 eV per atom on average, and a compound carries its elements' errors in proportion.", "The states at the Fermi level are averaged over about 0.1 eV.", "A label such as Ni1 counts that element's sites, in the structure's order.", "The formation energy is relative to ferromagnetic bcc Fe and ferromagnetic fcc Ni.", "Our list of phases has no other structure of this formula, so none was compared.", "r²SCAN puts the magnetic metals Cr, Fe and Co too low in energy beside many of their compounds, so one that has been made can seem unstable, most of all where that element is among its competing phases. In our tests, the formation energies of CoSb, Co₂P, Zr₂Co, HfCo₂, FeGe, FeSi and Cr₃Si lay about 0.1 to 0.2 eV per atom above measured ones, but those of Pt's alloys with Cr or Fe (CrPt₃, FePt, FePt₃ and Fe₃Pt) lay about as far below.", "r²SCAN can give a metal moments that are too large, or that the real one lacks, and can choose the wrong order."], "values": {"formation_energy_eV_per_atom": -0.06, "energy_above_hull_meV_per_atom": 0, "cohesive_energy_eV_per_atom": 4.71, "band_gap_eV": 0.0, "states_at_fermi_level_per_eV_per_atom": 0.64, "unenhanced_sommerfeld_coefficient_mJ_per_K2_per_mol_of_atoms": 1.52, "density_g_per_cm3": 9.13, "volume_Å3_per_atom": 10.62, "magnetic_order": "ferromagnetic", "kind_of_order_is_decided_in_this_method": true, "net_moment_μB_per_formula_unit": 8.62, "dimensions_of_bonding": 3, "is_polar": false, "nearest_neighbours_Å": {"Fe–Ni": 2.46, "Ni–Ni": 2.46}, "neighbours": {"Fe": "12 Ni (8 at 2.46 and 4 at 2.47 Å) [cuboctahedron]", "Ni1": "10 Ni (2 at 2.46, 6 at 2.47 and 2 at 2.48 Å) and 2 Fe at 2.46 Å [cuboctahedron]", "Ni2": "1 Fe at 2.47 Å and 11 Ni at 2.47 Å [cuboctahedron]"}, "shortest_distances_of_other_pairs_Å": {"Fe–Fe": 3.49}, "lowest_mixture_of_other_formulas": [{"formula": "Ni", "share_of_atoms": 0.556}, {"formula": "FeNi3", "space_group": "Pm-3m", "share_of_atoms": 0.444, "formation_energy_eV_per_atom": -0.13, "structure_is_from": "the Materials Project"}], "energy_above_that_mixture_meV_per_atom": -3}, "structure": {"cell": {"a": 7.401, "c": 3.489}, "sites": [["Fe", "2a", 0, 0, 0], ["Ni", "8h", 0.3339, 0.3339, 0], ["Ni", "8i", 0.3333, 0, 0]], "relaxed_in": "r²SCAN", "before_relaxation": {"source": "a calculated one from the Alexandria database", "space_group": "I4/mmm", "cell": {"a": 7.482, "c": 3.517}, "sites": [["Fe", "2a", 0, 0, 0], ["Ni", "8h", 0.3342, 0.3342, 0], ["Ni", "8i", 0.3328, 0, 0]]}}, "notes_on_the_results": {"notes": ["The relaxed crystal is itself among the listed phases, one from Alexandria."]}, "run_times": {"relaxation_and_ground_state": ["The learned potential PET-OMat, first guess at the structure, which DFT may not use (9 atoms): 8 s on 4 vCPUs (AMD EPYC).", "r²SCAN single point, 8 runs: from 9 s (9 atoms, 81 k-points, spin-polarised) to 35 s (9 atoms, 1,029 k-points, spin-polarised) on 4 vCPUs (AMD EPYC), summing to 2.5 min.", "r²SCAN single point, 4 runs (spin-polarised): from 13 s (18 atoms, 160 k-points, light settings) to 91 s (36 atoms, 192 k-points, light settings) on 16 vCPUs (AMD EPYC), summing to 2.7 min.", "r²SCAN relaxation, 3 runs (spin-polarised): from 10 s (9 atoms, 375 k-points, 6 steps) to 34 s (18 atoms, 243 k-points, 6 steps) on 16 vCPUs (AMD EPYC), summing to 68 s.", "r²SCAN single point (9 atoms, 320 k-points, spin-polarised, light settings): 5.2 min on 4 vCPUs (AMD EPYC).", "r²SCAN single point, 2 runs (spin-polarised, light settings): 32 s (18 atoms, 180 k-points) and 3.0 min (36 atoms, 192 k-points) on 16 vCPUs (AMD EPYC).", "r²SCAN single point with band energies (9 atoms, 1,029 k-points, bands at 229 k-points, spin-polarised): 24 s on 16 vCPUs (AMD EPYC).", "Together these used 2.6 vCPU-hours."]}}